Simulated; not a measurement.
{"formula": "La2Pt3GaSi4", "space_group": "P-4m2", "property": "relaxed structure and formation energy", "method": {"name": "r²SCAN", "program": "dft", "known_error": "On alloys and other crystals with few anions or none in our tests, it missed measured formation enthalpies by 0.05 eV per atom and volumes by 1.5% on average. Its competing phases and elements may have used any of our builds. Put on one zero, their energies agreed within 0.13 meV per atom in nine of ten, but about one magnetic run in fifty ended in another state."}, "notes": ["A learned potential took the relaxation's first steps, and DFT finished it. No distortion of lower symmetry was looked for, except any that an order of spins or orbitals brings, so the crystal may be unstable against one.", "The values with spin–orbit coupling rest on a further run, with no atom moved. All the others leave it out.", "The hull is built from a list of measured and predicted phases of these elements, in the same method. Most of those were relaxed by a learned potential and then loosely by DFT, which in a few left the potential's cell as it was.", "In our tests the cohesive energies of 22 transition metals missed by 0.4 eV per atom on average, and a compound carries its elements' errors in proportion.", "The states at the Fermi level are averaged over about 0.1 eV.", "A label such as Pt1 counts that element's sites, in the structure's order.", "The formation energy is relative to double hcp La, fcc Pt, α-Ga and diamond Si.", "Our list of phases has no other structure of this formula, so none was compared."], "structure": {"cell": {"a": 4.295, "c": 9.977}, "sites": [["La", "2g", 0, 0.5, 0.2536], ["Pt", "1a", 0, 0, 0], ["Pt", "2g", 0, 0.5, 0.6175], ["Ga", "1b", 0.5, 0.5, 0], ["Si", "1c", 0.5, 0.5, 0.5], ["Si", "1d", 0, 0, 0.5], ["Si", "2g", 0, 0.5, 0.8624]], "relaxed_in": "r²SCAN", "before_relaxation": {"source": "a calculated one from the Alexandria database", "space_group": "P-4m2", "cell": {"a": 4.312, "c": 10.002}, "sites": [["La", "2g", 0, 0.5, 0.253], ["Pt", "1a", 0, 0, 0], ["Pt", "2g", 0, 0.5, 0.6181], ["Ga", "1b", 0.5, 0.5, 0], ["Si", "1c", 0.5, 0.5, 0.5], ["Si", "1d", 0, 0, 0.5], ["Si", "2g", 0, 0.5, 0.8623]]}}, "values": {"formation_energy_eV_per_atom": -1.073, "energy_above_hull_meV_per_atom": 0, "cohesive_energy_eV_per_atom": 5.71, "band_gap_eV": 0.0, "states_at_fermi_level_per_eV_per_atom": 0.32, "unenhanced_sommerfeld_coefficient_mJ_per_K2_per_mol_of_atoms": 0.76, "density_g_per_cm3": 9.43, "volume_Å3_per_atom": 18.4, "magnetic_order": "none", "formation_energy_with_spin_orbit_eV_per_atom": -1.068, "band_gap_with_spin_orbit_eV": 0.0, "states_at_fermi_level_with_spin_orbit_per_eV_per_atom": 0.3, "dimensions_of_bonding": 3, "is_polar": false, "nearest_neighbours_Å": {"Pt–Si": 2.44, "Ga–Si": 2.55, "La–Si": 3.25}, "neighbours": {"La": "8 Si (4 at 3.25 and 4 at 3.26 Å), 6 Pt (4 at 3.30 and 2 at 3.32 Å) and 2 Ga at 3.32 Å [1 more Si at 3.90 Å]", "Pt1": "4 Si at 2.55 Å, 4 Ga at 3.04 Å and 4 La at 3.32 Å", "Pt2": "5 Si (1 at 2.44 and 4 at 2.45 Å) and 4 La at 3.30 Å", "Ga": "4 Si at 2.55 Å, 4 Pt at 3.04 Å and 4 La at 3.32 Å", "Si1 and Si2": "4 Pt at 2.45 Å, 4 Si at 3.04 Å and 4 La at 3.26 Å", "Si3": "3 Pt (1 at 2.44 and 2 at 2.55 Å), 2 Ga at 2.55 Å and 4 La at 3.25 Å"}, "shortest_distances_of_other_pairs_Å": {"Pt–Pt": 3.84}, "lowest_mixture_of_other_formulas": [{"formula": "La2Pt3Si5", "space_group": "Ibam", "share_of_atoms": 0.5, "formation_energy_eV_per_atom": -1.063, "structure_is_by_analogy": true}, {"formula": "LaPt2Si2", "space_group": "P4/nmm", "share_of_atoms": 0.25, "formation_energy_eV_per_atom": -1.189, "structure_is_from": "the Materials Project"}, {"formula": "LaPtGa2Si", "space_group": "I4mm", "share_of_atoms": 0.25, "formation_energy_eV_per_atom": -0.931, "structure_is_by_analogy": true}], "energy_above_that_mixture_meV_per_atom": -12}, "notes_on_the_results": {"notes": ["The relaxed crystal is itself among the listed phases, one from Alexandria.", "No lower state came from starting with parallel spins."]}, "run_times": {"relaxation_and_ground_state": ["The learned potential PET-MAD, first guess at the structure, which DFT may not use (10 atoms): 16 s on 4 vCPUs (AMD EPYC).", "r²SCAN single point, 4 runs (10 atoms): from 6 s (192 k-points, light settings) to 18 s (192 k-points, spin-polarised, light settings) on 4 vCPUs, summing to 51 s.", "r²SCAN single point (10 atoms, 486 k-points): 10 s on 16 vCPUs (Intel Xeon).", "r²SCAN relaxation (10 atoms, 196 k-points, 5 steps): 26 s on 4 vCPUs (Intel Xeon 6975P-C).", "r²SCAN relaxation (10 atoms, 486 k-points, 5 steps): 19 s on 16 vCPUs (Intel Xeon).", "r²SCAN single point with band energies (10 atoms, 256 k-points, bands at 126 k-points): 14 s on 16 vCPUs (AMD EPYC).", "r²SCAN single point with density of states (10 atoms, 147 k-points, 1,176-point k-mesh for the density of states): 45 s on 4 vCPUs (Intel Xeon Platinum 8259CL).", "r²SCAN+SOC single point with density of states (10 atoms, 147 k-points, 1,176-point k-mesh for the density of states): 45 s on 16 vCPUs (AMD EPYC).", "Together these used 33 vCPU-minutes."]}}